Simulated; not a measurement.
{"formula": "Ag7Au2", "space_group": "P-62m", "property": "optical response and colour of a metal", "method": {"name": "r²SCAN", "program": "dft", "known_error": "In our tests on 21 metals, its reflectance near 633 nm missed the measured one by 4 percentage points in the median, but by 19 to 28 in copper, TiN and AuAl₂, and in an earlier test by 38 in VN."}, "notes": ["The spectrum is that of independent particles, without local fields or spin–orbit coupling. The free electrons' damping isn't calculated, but taken as 0.1 eV. The transitions between bands are smeared by 0.1 eV, and their lifetimes, which would smooth peaks and dips, are left out.", "A reflectance is a flat surface's at normal incidence, and the colour is that of its mirror reflection in daylight. They and ε are means over polarisations. The film is free-standing and has that mean ε, and the sunlight is AM1.5G. The sphere is far smaller than the wavelength, and a value for a range is a mean over photon energy.", "r²SCAN puts the filled d bands of Ag and Au too high, so any transitions from them begin too low, in a true metal by some tenths of an eV.", "The lowest plasmon is taken as the first energy at which ε₁ rises through zero with an ε₂ under 2, or under 5 if that zero is sharp."], "caution": "The crystal's structure or ground state is in some doubt; see the notes after the results.", "values": {"unscreened_plasma_energy_of_free_electrons_eV": 7.73, "least_unscreened_plasma_energy_over_polarisations_eV": 7.61, "polarisation_of_plasmon_and_onset": "none, as they are those of the mean ε", "lowest_plasmon_eV": null, "interband_onset_eV": null, "reflectance_percent": {"450 nm": 75, "550 nm": 92, "633 nm": 94, "650 nm": 94}, "permittivity_at_633_nm": {"ε1": -18, "ε2": 2.6}, "interband_ε2": {"0.5 eV": 113, "0.75 eV": 35, "1 eV": 16, "1.25 eV": 8.0, "1.5 eV": 4.3, "2 eV": 1.7, "3 eV": 2.6, "5 eV": 3.9}, "plasmonic_quality_−ε1/ε2_at_633_nm": 6.8, "colour_CIELAB": {"L*": 97, "a*": -5, "b*": 14, "C*": 14}, "sunlight_absorbed_by_an_opaque_piece_percent": 12, "daylight_through_a_10_nm_film_percent": 57, "width_of_hyperbolic_range_eV": 0.0, "absorption_of_a_small_sphere_in_water_um2_per_um3": {"400 to 700 nm": 45, "700 to 1350 nm": 0.82}, "mean_interband_ε2_from_800_to_2500_nm": 27}, "structure": {"cell": {"a": 7.999, "c": 2.845}, "sites": [["Ag", "1a", 0, 0, 0], ["Ag", "3f", 0.3584, 0, 0], ["Ag", "3g", 0.6945, 0, 0.5], ["Au", "2d", "1/3", "2/3", 0.5]], "relaxed_in": "r²SCAN", "starting_structure": "a calculated one from the Alexandria database"}, "ground_state": {"method": "r²SCAN", "program": "dft", "energy_above_hull_meV_per_atom": 34, "magnetic_order": "none"}, "notes_on_the_results": {"notes": ["The free electrons' plasma energy is 7.73 eV (7.6 across c and 8.0 along c). The mean ε₁ first rises through zero at 6.64 eV, but with an ε₂ of 2.5 that is too damped to count as a plasmon. With such a loss a zero counts only if its width is under a fifth of its energy, and this one's width is 5.81 eV. The mean ε has no plasmon up to 23 eV.", "Up to 8 eV, the mean ε₂ of the transitions between bands has a local peak of 4.7 at 3.9 eV. It is already over 1 at 0.3 eV, the lowest energy that is looked at, so no onset is given.", "Between 0.5 and 5 eV, a small sphere of it in water absorbs with its most prominent peak at 2.80 eV, where its cross-section for each volume is 156 μm² per μm³ and ε is −3.5 + 1.8i for the polarisation that absorbs most. The sphere's plasmon needs ε₁ near −3.5 and a small ε₂.", "From 6.62 eV to 6.74 eV, ε₁ is negative for one polarisation and positive for another. But to count as hyperbolic it has to be larger in size than ε₂ in both, and no such range is 0.05 eV wide. Within that stretch it comes nearest at 6.66 eV, where ε is 0.05 + 2.4i across c and −0.04 + 2.5i along c.", "The remaining notes are on the crystal's structure and ground state.", "Another structure of this formula, one from Alexandria in space group P-31m, lies 19 meV per atom below the crystal."]}, "run_times": {"this_property": ["r²SCAN single point with independent-particle optics (9 atoms, 540 k-points, 135 bands, k·p interpolation between the k-points): 2.6 min on 4 vCPUs (Intel Xeon)."]}}